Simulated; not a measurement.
{"formula": "WMoNi2", "space_group": "Pm", "property": "relaxed structure and formation energy", "method": {"name": "r²SCAN", "program": "dft", "known_error": "On alloys and other crystals with few anions or none in our tests, it missed measured formation enthalpies by 0.05 eV per atom and volumes by 1.5% on average. Its competing phases and elements may have used any of our builds. Put on one zero, their energies agreed within 0.13 meV per atom in nine of ten, but about one magnetic run in fifty ended in another state."}, "notes": ["A learned potential took the relaxation's first steps, and DFT finished it. No distortion of lower symmetry was looked for, except any that an order of spins or orbitals brings, so the crystal may be unstable against one.", "The values with spin–orbit coupling rest on a further run, with no atom moved. All the others leave it out.", "The hull is built from a list of measured and predicted phases of these elements, in the same method. Most of those were relaxed by a learned potential and then loosely by DFT, which in a few left the potential's cell as it was.", "In our tests the cohesive energies of 22 transition metals missed by 0.4 eV per atom on average, and a compound carries its elements' errors in proportion.", "The states at the Fermi level are averaged over about 0.1 eV.", "A label such as Ni1 counts that element's sites, in the structure's order.", "The formation energy is relative to bcc W, bcc Mo and ferromagnetic fcc Ni.", "Our list of phases has no other structure of this formula, so none was compared."], "values": {"formation_energy_eV_per_atom": 0.032, "energy_above_hull_meV_per_atom": 79, "cohesive_energy_eV_per_atom": 5.69, "band_gap_eV": 0.0, "states_at_fermi_level_per_eV_per_atom": 0.87, "unenhanced_sommerfeld_coefficient_mJ_per_K2_per_mol_of_atoms": 2.06, "density_g_per_cm3": 12.71, "volume_Å3_per_atom": 12.97, "magnetic_order": "none", "formation_energy_with_spin_orbit_eV_per_atom": 0.041, "band_gap_with_spin_orbit_eV": 0.0, "states_at_fermi_level_with_spin_orbit_per_eV_per_atom": 0.87, "dimensions_of_bonding": 3, "is_polar": true, "nearest_neighbours_Å": {"Ni–Ni": 2.5, "W–Ni": 2.57, "Mo–Ni": 2.58}, "neighbours": {"W": "8 Ni (7 at 2.57 to 2.71 and 1 at 3.08 Å), 2 W at 2.60 Å and 4 Mo (2 at 2.70 and 2 at 3.27 Å)", "Mo": "8 Ni (7 at 2.58 to 2.70 and 1 at 3.07 Å), 2 Mo at 2.60 Å and 4 W (2 at 2.70 and 2 at 3.27 Å)", "Ni1": "4 Ni (2 at 2.50 and 2 at 2.60 Å), 4 Mo (2 at 2.58 and 2 at 2.70 Å) and 4 W (3 at 2.59 to 2.62 and 1 at 3.08 Å)", "Ni2": "4 Ni (2 at 2.50 and 2 at 2.60 Å), 4 W (2 at 2.57 and 2 at 2.71 Å) and 4 Mo (3 at 2.60 to 2.62 and 1 at 3.07 Å)"}, "lowest_mixture_of_other_formulas": [{"formula": "WNi3", "space_group": "Pmmn", "share_of_atoms": 0.667, "formation_energy_eV_per_atom": -0.068, "structure_is_by_analogy": true}, {"formula": "WMo", "space_group": "Pm-3m", "share_of_atoms": 0.167, "formation_energy_eV_per_atom": -0.008, "structure_is_from": "OQMD"}, {"formula": "Mo", "share_of_atoms": 0.167}], "energy_above_that_mixture_meV_per_atom": 79}, "structure": {"cell": {"a": 2.596, "b": 4.207, "c": 4.774, "beta": 95.8}, "sites": [["W", "1a", 0, 0, 0], ["Mo", "1b", 0.1853, 0.5, 0.6691], ["Ni", "1a", 0.5992, 0, 0.4756], ["Ni", "1b", 0.5917, 0.5, 0.1939]], "relaxed_in": "r²SCAN", "before_relaxation": {"source": "a calculated one from the Alexandria database", "space_group": "Pm", "cell": {"a": 2.609, "b": 4.131, "c": 5.051, "beta": 101.53}, "sites": [["W", "1a", 0, 0, 0], ["Mo", "1b", 0.2777, 0.5, 0.6697], ["Ni", "1a", 0.6886, 0, 0.4656], ["Ni", "1b", 0.5897, 0.5, 0.2037]]}}, "notes_on_the_results": {"notes": ["No lower state came from starting with parallel or opposed spins. The first, coarse run had moments, which died in the relaxation."]}, "run_times": {"relaxation_and_ground_state": ["The learned potential PET-OMat, first guess at the structure, which DFT may not use (4 atoms): 7 s on 4 vCPUs (AMD EPYC).", "r²SCAN single point, 11 runs: from 10 s (4 atoms, 180 k-points, spin-polarised) to 60 s (4 atoms, 648 k-points, spin-polarised, light settings) on 4 vCPUs (Intel Xeon), summing to 6.2 min.", "r²SCAN relaxation, 3 runs (4 atoms, 6 steps): from 16 s (720 k-points, spin-polarised) to 39 s (4,180 k-points) on 16 vCPUs (AMD EPYC), summing to 78 s.", "r²SCAN single point with band energies (4 atoms, 792 k-points, bands at 1,128 k-points): 12 s on 16 vCPUs (AMD EPYC).", "r²SCAN single point with density of states (4 atoms, 2,880 k-points): 11 s on 16 vCPUs (AMD EPYC).", "r²SCAN+SOC single point with density of states (4 atoms, 2,880 k-points): 41 s on 16 vCPUs (AMD EPYC).", "Together these used 63 vCPU-minutes."]}}